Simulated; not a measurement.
{"formula": "C24H24N2O8", "space_group": "P-1", "property": "Bader charges", "method": {"name": "r²SCAN+rVV10, with Bader's analysis of the density", "program": "our DFT code", "known_error": "In our tests on over 100 crystals, our DFT code's and VASP's mean charges of an element differed by 0.01 e in the median, and by about 0.3 e at most, in perchlorates, where our DFT code's match a calculation with all the electrons."}, "notes": ["Sites are numbered by element in the order of the structure's list, and are given only where an element's atoms differ by 0.05 e or more.", "A Bader charge is not an oxidation state: in a salt it's usually smaller, and in an alloy it also counts how the atoms share the space.", "Our own script averages the atoms' charges, and gives any maximum of the density on a bond between two like atoms of a non-metal or metalloid to those atoms.", "The remaining notes are on the crystal's structure and ground state.", "In a crystal of molecules, the gap in r²SCAN+rVV10 was typically 35 to 45% narrower than by G₀W₀ in our tests."], "caution": "The crystal's structure or ground state is in some doubt; see the notes after the results.", "structure": {"cell": {"a": 6.838, "b": 7.301, "c": 11.604, "alpha": 92.21, "beta": 83.98, "gamma": 64.09}, "sites": [["C", "2i", 0.0077, 0.1276, 0.2461], ["C", "2i", 0.0558, 0.2233, 0.436], ["C", "2i", 0.0998, 0.6439, 0.3293], ["C", "2i", 0.125, 0.309, 0.6261], ["C", "2i", 0.1386, 0.1625, 0.3192], ["C", "2i", 0.1564, 0.7456, 0.52], ["C", "2i", 0.1907, 0.567, 0.2036], ["C", "2i", 0.202, 0.8478, 0.7117], ["C", "2i", 0.2317, 0.6724, 0.4006], ["C", "2i", 0.2844, 0.7836, 0.5958], ["C", "2i", 0.4039, 0.1011, 0.9921], ["C", "2i", 0.4807, 0.2334, 0.9218], ["H", "2i", 0.07, 0.0777, 0.1549], ["H", "2i", 0.1831, 0.4155, 0.8672], ["H", "2i", 0.2173, 0.5104, 0.9943], ["H", "2i", 0.3011, 0.8766, 0.77], ["H", "2i", 0.3018, 0.1445, 0.2882], ["H", "2i", 0.2824, 0.0744, 0.9489], ["H", "2i", 0.3224, 0.1852, 0.077], ["H", "2i", 0.3627, 0.5187, 0.8668], ["H", "2i", 0.3989, 0.6387, 0.3659], ["H", "2i", 0.3968, 0.7396, 0.0371], ["H", "2i", 0.4476, 0.7618, 0.5613], ["H", "2i", 0.4483, 0.8365, 0.1667], ["O", "2i", 0.0614, 0.6263, 0.1278], ["O", "2i", 0.1871, 0.2535, 0.5071], ["O", "2i", 0.2645, 0.3184, 0.6791], ["O", "2i", 0.392, 0.4507, 0.1823], ["N", "2i", 0.2969, 0.4354, 0.9118]], "relaxed_in": "r²SCAN+rVV10", "starting_structure": "a measured one from the Crystallography Open Database"}, "values": {"mean_charges_e": {"C": 0.34, "H": 0.17, "O": -1.24, "N": -1.18}, "charges_of_unlike_sites_e": {"C1": -0.03, "C2": 0.47, "C3": -0.01, "C4": 1.51, "C5": 0.0, "C6": 0.03, "C7": 1.77, "C8": 0.0, "C9": -0.03, "C10": -0.03, "C11": 0.02, "C12": 0.33, "H1": 0.05, "H2": 0.52, "H3": 0.51, "H4": 0.07, "H5": 0.08, "H6": 0.02, "H7": 0.03, "H8": 0.5, "H9": 0.13, "H10": 0.04, "H11": 0.09, "H12": 0.05, "O1": -1.28, "O2": -1.16, "O3": -1.23, "O4": -1.28}, "mean_basin_volumes_Å3": {"C": 9.0, "H": 5.5, "O": 16.5, "N": 13.0}}, "ground_state": {"method": "r²SCAN+rVV10", "program": "our DFT code", "energy_above_hull_meV_per_atom": 171, "magnetic_order": "none"}, "notes_on_the_results": {"notes": ["The basins leave out 2% of the cell, where the density is under 0.001 electrons per bohr³.", "The remaining notes are on the crystal's structure and ground state.", "The crystal's relaxation moved far from the starting structure.", "Its volume ends 9% smaller than in the measured structure from which it began. The calculation leaves out thermal and zero-point expansion."]}, "run_times": {"this_property": ["Our DFT code, r²SCAN+rVV10 single point with Bader charges (58 atoms, 80 k-points): 34 s on 16 vCPUs (AMD EPYC)."]}}